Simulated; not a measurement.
{"formula": "Au5Zn4Ga", "space_group": "P4/mmm", "property": "Mössbauer parameters", "of": {"nucleus": "197Au"}, "method": {"name": "r²SCAN", "program": "dft", "known_error": "Those of linear gold(I) were 11 to 38% too small, and those of square-planar gold(III) up to 1.9 mm/s off, most of all where the measured one is near zero."}, "notes": ["Spin–orbit coupling is left out, which can move the gradients at and beside Au. In our tests it moved some heavy elements' by next to nothing, and Bi's in Bi₂Se₃ by over half."], "caution": "Some of these results are doubtful; see the notes after them.", "values": {"sites": {"Au1": {"isomer_shift_mm_per_s": null, "quadrupole_splitting_mm_per_s": null}, "Au2": {"isomer_shift_mm_per_s": null, "quadrupole_splitting_mm_per_s": 0.04, "Vzz_1e21_V_per_m2": 0.42, "asymmetry": 0, "Vzz_axis": "along c"}, "Au3": {"isomer_shift_mm_per_s": null, "quadrupole_splitting_mm_per_s": 0.14, "Vzz_1e21_V_per_m2": 1.28, "asymmetry": 0, "Vzz_axis": "along c"}}}, "structure": {"cell": {"a": 3.151, "c": 16.029}, "sites": [["Au", "1a", 0, 0, 0], ["Au", "2g", 0, 0, 0.196], ["Au", "2g", 0, 0, 0.3921], ["Zn", "2h", 0.5, 0.5, 0.0976], ["Zn", "2h", 0.5, 0.5, 0.2934], ["Ga", "1d", 0.5, 0.5, 0.5]], "relaxed_in": "r²SCAN", "starting_structure": "a calculated one from the Alexandria database"}, "ground_state": {"method": "r²SCAN", "program": "dft", "energy_above_hull_meV_per_atom": 53, "magnetic_order": "none"}, "notes_on_the_results": {"notes": ["The parameters are for atoms at rest. Velocities are for the γ ray of 77.3 keV. The splitting has the sign of eQVzz, for the ground level's tabulated quadrupole moment Q of +547 mb (Stone, IAEA, INDC(NDS)-0833, 2021). A site's number counts its element's sites in the structure's order.", "At Au1 the isomer shift comes out as +1.87 mm/s.", "At Au1 the calculation gives a quadrupole splitting of 0.00 mm/s, from Vzz = +0.040 along c and η = 0 (a coarser mesh of k-points changes it by 0.01 mm/s), with Vzz in 10²¹ V/m². The mesh changes the quadrupole splitting by more than its size, so it isn't given as a value.", "At Au2 the isomer shift comes out as +1.89 mm/s.", "At Au2, a coarser mesh of k-points changes the quadrupole splitting by 0.01 mm/s.", "At Au3 the isomer shift comes out as +2.06 mm/s.", "By Löwdin's projections in the DFT code, Au1's d orbitals hold 9.79 electrons, and dxy + dx²−y² − (dxz + dyz)/2 − dz² is 0.00, with z along the axis of Vzz; Au2's d orbitals hold 9.79 electrons, and dxy + dx²−y² − (dxz + dyz)/2 − dz² is 0.00, with z along the axis of Vzz; Au3's d orbitals hold 9.71 electrons, and dxy + dx²−y² − (dxz + dyz)/2 − dz² is 0.00, with z along the axis of Vzz. These counts move charge from anions to cations, so they compare only between sites with like neighbours, and to about 0.03 electron. A positive imbalance makes Vzz more positive, but uneven p orbitals, which aren't counted, often outweigh it.", "The isomer shift is against a source in Pt, from the density at the nucleus by a straight line that is fitted to the measured shifts of 12 sites. It misses those by nearly a fifth of their range, so the shift isn't given as a value."]}, "run_times": {"this_property": ["r²SCAN single point with electric field gradients (10 atoms, 2,592 k-points): 2.0 min on 4 vCPUs (Intel Xeon).", "r²SCAN single point with electric field gradients on a coarser k-mesh as a check (10 atoms, 1,176 k-points): 74 s on 4 vCPUs (Intel Xeon).", "r²SCAN single point (10 atoms, 576 k-points): 32 s on 4 vCPUs (AMD EPYC).", "Together these used 15 vCPU-minutes."]}}